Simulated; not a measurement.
{"formula": "Sr2AgAuO4", "space_group": "C2/m", "property": "refractive index and optical absorption", "method": {"name": "r²SCAN by independent particles, moved to HSE06's gap, without excitons, local fields, phonons or spin–orbit coupling", "program": "dft", "known_error": "In our tests on 54 crystals with direct gaps over 1.2 eV, it missed the refractive index measured below the gap by 3% on average, while Abbe numbers were about a quarter too high, and absorption near the edge was often only half the measured."}, "notes": ["If p, d or f levels of Au form a band edge, spin–orbit coupling mixes them, which can brighten a weak or forbidden transition, though not one that parity forbids, and can shrink the spread between polarisations.", "If this gap lies between the filled and the empty d levels of Ag and Au, excitations within that shell can absorb light far below it.", "The onsets share the error of HSE06's gap. In our one test on a compound with trivalent Cu, Ag or Au, the mixed-valent AgO, HSE06's gap was a few tenths of an eV narrower than the measured one, though it often overstates other metals' gaps between d levels.", "Coordinates of k are in the reciprocal axes of the conventional cell.", "The remaining notes are on the crystal's structure and ground state.", "r²SCAN puts Cu's and Ag's filled d levels too high, so such a compound's gap is typically 0.8 to 1.5 eV too narrow, and can close."], "caution": "Some of these results are doubtful; see the notes after them.", "values": {"refractive_index_at_long_wavelengths": 2.3, "electronic_permittivity": 5.28, "refractive_index_at_589_nm": 2.48, "refractive_index_at_589_nm_by_polarisation": {"at 24° from c": 2.08, "at 26° from a": 2.51, "along b": 2.81}, "birefringence_at_long_wavelengths": 0.497, "birefringence_at_589_nm": 0.723, "abbe_number": 7.0, "onset_of_direct_absorption_at_1_per_μm_eV": 2.93, "onset_above_band_gap_eV": 0.35, "onset_of_direct_absorption_at_10_per_μm_eV": 2.99, "direct_absorption_at_589_nm_per_μm": 0, "efficiency_of_an_ideal_solar_cell_0.5_μm_thick_by_direct_absorption_percent": 4.8}, "structure": {"cell": {"a": 7.261, "b": 9.529, "c": 3.612, "beta": 91.42}, "sites": [["Ag", "2a", 0, 0, 0], ["Sr", "4f", 0.25, 0.25, 0.5], ["Au", "2b", 0, 0.5, 0], ["O", "4g", 0, 0.2855, 0], ["O", "4i", 0.2509, 0, 0.73]], "relaxed_in": "r²SCAN", "starting_structure": "a calculated one, made by putting other elements into a structure from the Materials Project or the Crystallography Open Database and relaxing it with the learned potential PET-OMat"}, "ground_state": {"method": "r²SCAN", "program": "dft", "energy_above_hull_meV_per_atom": 22, "magnetic_order": "none"}, "notes_on_the_results": {"notes": ["Every transition is moved up by 1.02 eV, which makes the least direct gap 2.88 eV, as in HSE06. The band gap in HSE06 is 2.58 eV, and without phonons nothing is absorbed between the two.", "The transition across r²SCAN's least direct gap, at the zone-boundary point k = (0, 1, 0), is forbidden or nearly so: its Kane energy 2|p|²/m is under 0.01 eV. The first transition at that point whose mean Kane energy is 1 eV or more lies 2.75 eV higher.", "Some polarisation reaches 1 per μm at 2.92 eV, and at 3.21 eV all of them do, a spread of 0.29 eV. The first polarisation lies along b and the last at 44° from c, 90° apart.", "Up to 10 eV, the mean ε₂, smoothed, has peaks of 4.9 at 3.4 eV, 5.8 at 4.5 eV and 4.2 at 5.5 eV.", "Sunlight (AM1.5G) offers 5.2 mA/cm² above the band gap of 2.58 eV, of which a film 500 nm thick on a mirror, with no reflection at its front, absorbs 2.3 by direct transitions. With only the radiative loss of a perfect absorber with that gap, a film's efficiency would be 4.8%.", "Spin–orbit coupling, which is left out, widens the least direct gap by 0.06 eV, and may move the onsets by as much.", "In hindsight, the test on AgO probably shows no error of HSE06's."]}, "run_times": {"this_property": ["HSE06 single point with band energies (8 atoms, 96 k-points, bands at 4 k-points): 28 s on 16 vCPUs (AMD EPYC).", "r²SCAN single point with independent-particle optics, 2 runs (8 atoms, 120 k-points): 18 s (1 k-point for the optics, 23 empty bands) and 5.4 min (37 empty bands) on 4 vCPUs (AMD EPYC).", "Together these used 30 vCPU-minutes."]}}